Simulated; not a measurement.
{"formula": "Zn2In2S5", "space_group": "R3m", "property": "relaxed structure and ground state", "method": {"name": "revPBE", "program": "dft", "in_general": "The crystal is relaxed with density functional theory in a plane-wave PAW code, using revPBE, a GGA functional, with spin. DFT starts from a learned potential's guess (PET-MAD or PET-OMat) where that lies near the starting structure, and from the starting structure too where the guess goes far. A few collinear magnetic orders are tried wherever a moment survives, and the relaxation keeps the starting symmetry unless such an order lowers it. All this is at 0 K, for perfectly ordered crystals, without zero-point energy, spin–orbit coupling, a Hubbard U or long-range dispersion forces."}, "structure": {"cell": {"a": 3.953, "c": 47.262}, "sites": [["Zn", "3a", 0, 0, 0], ["Zn", "3a", 0, 0, 0.1713], ["In", "3a", 0, 0, 0.4058], ["In", "3a", 0, 0, 0.5868], ["S", "3a", 0, 0, 0.0946], ["S", "3a", 0, 0, 0.2262], ["S", "3a", 0, 0, 0.3524], ["S", "3a", 0, 0, 0.4919], ["S", "3a", 0, 0, 0.9522]], "relaxed_in": "revPBE", "starting_structure": "a calculated one from the Materials Project", "before_relaxation": {"space_group": "R3m", "cell": {"a": 3.922, "c": 46.897}, "sites": [["Zn", "3a", 0, 0, 0], ["Zn", "3a", 0, 0, 0.1711], ["In", "3a", 0, 0, 0.4051], ["In", "3a", 0, 0, 0.5868], ["S", "3a", 0, 0, 0.094], ["S", "3a", 0, 0, 0.2259], ["S", "3a", 0, 0, 0.3517], ["S", "3a", 0, 0, 0.4911], ["S", "3a", 0, 0, 0.9521]]}}, "values": {"volume_Å3_per_atom": 23.69, "density_g_per_cm3": 4.06, "formation_energy_eV_per_atom": -0.564, "band_gap_eV": 0.0, "magnetic_order": "none"}, "notes_on_the_results": {"notes": ["Relaxed Zn₂In₂S₅: space group R3m, 9 atoms in the primitive cell, 23.69 Å³ per atom, 4.06 g/cm³", "Neighbours: Zn1 and Zn2 have 4 S at 2.26 to 2.60 Å [ZnS₄ tetrahedron, uneven bonds, angles 105 to 114°]. In1 has 4 S (3 at 2.51 and 1 at 2.52 Å) [InS₄ tetrahedron, angles 104 to 115°]. In2 has 6 S (3 at 2.62 and 3 at 2.74 Å) [InS₆ octahedron, angles 85 to 98°]. S1 has 3 In at 2.51 Å. S2 has 1 Zn at 2.60 Å and 3 In at 2.62 Å. S3 has 3 Zn at 2.45 Å and 1 In at 2.52 Å. S4 has 3 Zn at 2.36 Å. S5 has 1 Zn at 2.26 Å and 3 In at 2.74 Å. The shortest Zn–Zn distance is 3.95 Å and In–In 3.95 Å.", "The strongest bonds, judged by their lengths, form layers, and the shortest contact between those is Zn–S at 3.63 Å.", "Formation energy: −0.564 eV per atom, from hcp Zn (space group P6_3/mmc), tetragonal In (space group I4/mmm) and orthorhombic S₈ (space group Fddd).", "Magnetism: no moments. No lower state came from starting with parallel spins.", "Band gap (revPBE): none, or under 0.05 eV, as the valence and conduction bands touch or nearly do. The density of states at the Fermi level, averaged over about 0.1 eV, is 0.03 per eV per atom."]}, "run_times": {"this_calculation": ["revPBE single point, 4 runs (9 atoms): from 5 s (196 k-points, light settings) to 7 s (196 k-points, spin-polarised, light settings) on 4 vCPUs (AMD EPYC), summing to 24 s.", "revPBE relaxation (9 atoms, 200 k-points, 10 steps): 22 s on 4 vCPUs (AMD EPYC).", "revPBE relaxation (9 atoms, 512 k-points, 2 steps): 8 s on 16 vCPUs (AMD EPYC).", "revPBE single point with band energies, 2 runs (9 atoms, 200 k-points): 8 s (bands at 14 k-points) and 14 s (bands at 148 k-points) on 4 vCPUs (AMD EPYC).", "revPBE single point with band energies (9 atoms, 200 k-points, bands at 438 k-points): 80 s on 16 vCPUs (Intel Xeon).", "Together these used 28 vCPU-minutes."]}}